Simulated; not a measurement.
{"formula": "NbIrTe4", "space_group": "Pmn2_1", "property": "Mössbauer parameters", "of": {"nucleus": "193Ir"}, "method": {"name": "r²SCAN+rVV10", "program": "dft", "known_error": "These runs use's own PAW data, which differ from the ground state's."}, "notes": ["Spin–orbit coupling is left out, which can move the gradients at and beside Ir and Te. In our tests it moved some heavy elements' by next to nothing, and Bi's in Bi₂Se₃ by over half."], "structure": {"cell": {"a": 3.799, "b": 12.605, "c": 13.333}, "sites": [["Ir", "2a", 0, 0.0348, 0], ["Ir", "2a", 0, 0.2525, 0.4929], ["Nb", "2a", 0, 0.5549, 0.0047], ["Nb", "2a", 0, 0.7697, 0.4915], ["Te", "2a", 0, 0.0642, 0.3972], ["Te", "2a", 0, 0.1758, 0.8494], ["Te", "2a", 0, 0.3502, 0.1072], ["Te", "2a", 0, 0.391, 0.6468], ["Te", "2a", 0, 0.5655, 0.3916], ["Te", "2a", 0, 0.6946, 0.8563], ["Te", "2a", 0, 0.8466, 0.0949], ["Te", "2a", 0, 0.9135, 0.6365]], "relaxed_in": "r²SCAN+rVV10", "starting_structure": "a calculated one from the Materials Project"}, "values": {"sites": {"Ir1": {"isomer_shift_mm_per_s": -0.61, "quadrupole_splitting_mm_per_s": 1.56, "Vzz_1e21_V_per_m2": 10.1, "asymmetry": 0.18, "Vzz_axis": "at 68° to its shortest bond (to Te)"}, "Ir2": {"isomer_shift_mm_per_s": -0.59, "quadrupole_splitting_mm_per_s": 1.91, "Vzz_1e21_V_per_m2": 12.3, "asymmetry": 0.23, "Vzz_axis": "at 71° to its shortest bond (to Te)"}}, "mean_isomer_shift_mm_per_s": -0.6}, "ground_state": {"method": "r²SCAN+rVV10", "program": "dft", "energy_above_hull_meV_per_atom": 0, "magnetic_order": "none"}, "notes_on_the_results": {"notes": ["The parameters are for atoms at rest. Velocities are for the γ ray of 73 keV. The splitting has the sign of eQVzz, for the ground level's tabulated quadrupole moment Q of +751 mb (Stone, IAEA, INDC(NDS)-0833, 2021). A site's number counts its element's sites in the structure's order.", "By Löwdin's projections in the DFT code, Ir1's d orbitals hold 8.06 electrons, and dxy + dx²−y² − (dxz + dyz)/2 − dz² is +0.08, with z along the axis of Vzz; Ir2's d orbitals hold 8.06 electrons, and dxy + dx²−y² − (dxz + dyz)/2 − dz² is +0.09, with z along the axis of Vzz. These counts move charge from anions to cations, so they compare only between sites with like neighbours, and to about 0.03 electron. A positive imbalance makes Vzz more positive, but uneven p orbitals, which aren't counted, often outweigh it.", "The isomer shift is against Ir metal, from the density at the nucleus by a straight line that is fitted to the measured shifts of 7 sites. So few sites make the known error itself unsure, and five of them are complex ions, which we calculated in salts of our own choice."]}, "run_times": {"this_property": ["r²SCAN+rVV10 single point with electric field gradients (24 atoms, 312 k-points): 2.3 min on 16 vCPUs (Intel Xeon).", "r²SCAN+rVV10 single point with electric field gradients on a coarser k-mesh as a check (24 atoms, 144 k-points): 7.0 min on 4 vCPUs (Intel Xeon).", "r²SCAN+rVV10 single point (24 atoms, 144 k-points): 1.9 min on 16 vCPUs (AMD EPYC).", "Together these used 96 vCPU-minutes."]}}